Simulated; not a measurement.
{"formula": "C4H8N2O5", "space_group": "Pnma", "property": "effective masses", "method": {"name": "r²SCAN+rVV10 without spin–orbit coupling or phonons, as the bare bands' conductivity masses, averaged over each edge's carriers at 300 K", "program": "The DFT code and BoltzTraP2 26.3.1"}, "notes": ["A carrier's mass is the harmonic mean over directions.", "The distance to the next band is the least at one k-point, among the states within 0.1 eV of the edge.", "Values are capped at 50 mₑ. A heavier mass is only rough, and the interpolation's noise can make it far too light.", "Coordinates of k are in the reciprocal axes of the conventional cell.", "The remaining notes are on the crystal's structure and ground state.", "In a crystal of molecules, the gap in r²SCAN+rVV10 was typically 35 to 45% narrower than by G₀W₀ in our tests."], "caution": "Some of these results are doubtful; see the notes after them.", "values": {"electron_mass_mₑ": 3.6, "electron_masses_by_direction_mₑ": {"along a": 2.5, "along c": 3.0, "along b": 11}, "electron_density_of_states_mass_mₑ": 4.5, "effective_density_of_conduction_states_at_300_K_per_cm3": 2.4e+20, "conduction_bottom_at": "Γ", "distance_to_the_next_conduction_band_eV": 0.03, "hole_mass_mₑ": 11, "hole_masses_by_direction_mₑ": {"along c": 5.2, "along a": 13, "along b": "over 50"}, "hole_density_of_states_mass_mₑ": 20, "effective_density_of_valence_states_at_300_K_per_cm3": 2.2e+21, "valence_top_at": "near k = (0, 0.28, 0.4)", "distance_to_the_next_valence_band_eV": 0.0}, "structure": {"cell": {"a": 12.602, "b": 5.778, "c": 8.763}, "sites": [["C", "4c", 0.015, 0.25, 0.1293], ["C", "4c", 0.0765, 0.25, 0.3917], ["C", "4c", 0.1894, 0.25, 0.3385], ["C", "4c", 0.2057, 0.25, 0.1692], ["H", "4c", 0.1304, 0.25, 0.9616], ["H", "4c", 0.1409, 0.25, 0.6846], ["H", "4c", 0.2514, 0.25, 0.771], ["H", "4c", 0.4233, 0.25, 0.6601], ["H", "4c", 0.441, 0.25, 0.8392], ["H", "4c", 0.42, 0.25, 0.1806], ["H", "8d", 0.2298, 0.0989, 0.3863], ["O", "4c", 0.0539, 0.25, 0.5282], ["O", "4c", 0.1743, 0.25, 0.785], ["O", "4c", 0.2934, 0.25, 0.1087], ["O", "4c", 0.3877, 0.25, 0.759], ["O", "4c", 0.4398, 0.25, 0.459], ["N", "4c", 0.1176, 0.25, 0.0794], ["N", "4c", 0.4987, 0.25, 0.2154]], "relaxed_in": "r²SCAN+rVV10", "starting_structure": "a measured one from the Crystallography Open Database"}, "ground_state": {"method": "r²SCAN+rVV10", "program": "dft", "energy_above_hull_meV_per_atom": 88, "magnetic_order": "none"}, "notes_on_the_results": {"notes": ["The valence band comes within 0.02 eV of its top at a point near k = (0.04, 0.08, 0.37) too.", "Holes, whose edge lies at a point near k = (0, 0.28, 0.4): 5.21 mₑ along c, 13.3 along a and 83 along b, with a harmonic mean of 10.7. Their band comes within 0.02 eV of that edge at a point near k = (0.04, 0.08, 0.37). Their density-of-states mass, with all bands and valleys, is 19.8 mₑ. At the edge's own wavevector, the next band lies 0.03 eV lower. Among the states within 0.1 eV of the edge, that vertical distance falls to zero.", "HSE06 puts the valence top at zone-boundary point k = (0, 0.5, 0.5), so the holes' masses may differ from these.", "The remaining notes are on the crystal's structure and ground state.", "Its volume ends 9% smaller and its cell's b ends 7% shorter than in the measured structure from which it began. The calculation leaves out thermal and zero-point expansion."], "on_the_method": {"known_error": "We have no test on crystals of molecules or on bands as narrow as its electrons' and holes', whose masses depend strongly on the functional, and whose real carriers often hop as small polarons."}}, "run_times": {"this_property": ["r²SCAN+rVV10 single point with band energies, 7 runs (76 atoms, 16 k-points): from 6 s (bands at 2 k-points) to 2.4 min (bands at 320 k-points) on 16 vCPUs, summing to 6.0 min.", "BoltzTraP2, band interpolation and Boltzmann transport (76 atoms, 12 bands, 354 irreducible k-points): 9 s on 4 vCPUs (AMD EPYC).", "Together these used 97 vCPU-minutes."]}}